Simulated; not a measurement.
{"material": "amorphous Ga₃₀In₂₉Sn₂₉Zn₁₂ oxide", "nominal_atomic_percent": {"Ga": 11.61, "In": 11.22, "O": 61.32, "Sn": 11.22, "Zn": 4.64}, "how_its_cells_were_made": "The learned potential PET-MAD-S 1.6 cooled 6 melts of about 98 atoms (starting temperature 3600 to 4200 K) at 78 to 93 K/ps, with its pressure corrected to DFT's, to 45% of their starting temperature, and then to 300 K in a few ps. VASP, in r²SCAN+rVV10 without spin, then relaxed each glass's atoms and volume at 0 K. Springs kept the hot anions from pairing. So fast a quench leaves more disorder than a real glass has, and the composition may really crystallise or unmix.", "cell": "Number 1 of 6. One cell's values scatter about the glass's.", "atoms_in_the_cell": {"Ga": 11, "In": 11, "O": 60, "Sn": 11, "Zn": 5}, "structure": {"method": "A learned potential's quench, last relaxed in r²SCAN+rVV10 by our DFT code.", "cubic_cell_side_angstrom": 10.717, "positions_angstrom": {"Ga": [[7.12, 6.04, 7.07], [6.68, 4.29, 10.53], [6.51, 6.45, 2.31], [9.2, 0.86, 2.19], [0.65, 1.64, 9.58], [3.96, 5.42, 9.89], [7.17, 3.15, 2.46], [0.6, 4.09, 3.86], [8.87, 6.24, 4.14], [3.09, 1.62, 7.54], [9.16, 6.46, 9.61]], "In": [[6.3, 8.99, 7.63], [3.53, 5.15, 2.56], [5.68, 2.74, 7.92], [3.05, 10.22, 5.1], [2.05, 1.97, 1.61], [1.64, 7.44, 0.07], [9.99, 4.27, 1.09], [3.61, 10.24, 10.08], [6.51, 0.73, 10.57], [6.27, 7.62, 10.31], [0.53, 1.87, 6.05]], "O": [[8.42, 7.81, 0.18], [9.9, 5.55, 8.08], [1.99, 5.55, 4.12], [7.36, 1.99, 6.0], [7.3, 4.87, 3.0], [8.14, 7.4, 2.92], [2.01, 0.92, 10.56], [4.84, 0.3, 0.91], [5.12, 4.04, 9.52], [1.49, 2.42, 8.11], [6.02, 8.27, 1.58], [8.41, 4.87, 10.47], [2.32, 5.67, 8.84], [3.06, 5.94, 0.71], [1.16, 4.57, 6.48], [7.3, 10.21, 6.33], [2.87, 9.07, 1.21], [10.23, 7.99, 8.91], [6.17, 1.84, 3.35], [2.48, 8.62, 9.22], [6.52, 7.45, 6.08], [0.31, 3.38, 10.14], [5.65, 9.46, 3.97], [10.02, 3.12, 4.83], [6.62, 2.73, 0.75], [10.01, 0.52, 9.26], [3.93, 6.23, 6.22], [5.56, 9.44, 9.53], [0.31, 0.71, 2.16], [7.48, 6.98, 8.59], [9.65, 2.63, 7.5], [0.15, 9.06, 0.66], [4.26, 8.88, 6.64], [2.05, 2.83, 4.66], [3.88, 3.2, 6.99], [4.7, 6.85, 8.95], [9.97, 7.6, 5.14], [8.38, 5.51, 5.71], [4.43, 4.09, 4.35], [4.37, 1.03, 8.64], [0.85, 7.66, 2.57], [8.38, 10.55, 3.62], [10.65, 6.17, 0.24], [2.07, 0.5, 6.55], [6.99, 4.26, 7.38], [4.99, 6.51, 3.37], [9.92, 0.24, 6.27], [3.76, 3.11, 1.99], [0.92, 9.64, 4.29], [8.0, 9.82, 8.7], [2.98, 0.54, 3.1], [1.02, 3.65, 2.12], [4.63, 0.97, 5.32], [7.19, 1.69, 8.85], [8.94, 2.64, 2.16], [8.26, 10.57, 0.88], [5.9, 5.78, 0.65], [10.1, 5.38, 3.12], [3.13, 8.34, 4.18], [1.53, 7.61, 6.53]], "Sn": [[4.88, 7.68, 4.97], [3.01, 4.49, 5.72], [1.29, 9.68, 2.27], [3.15, 7.44, 7.74], [4.13, 2.2, 3.76], [0.75, 4.4, 8.42], [1.27, 7.49, 4.52], [6.6, 0.45, 4.77], [9.41, 9.44, 10.05], [8.55, 0.76, 7.63], [8.55, 3.59, 6.17]], "Zn": [[9.8, 7.3, 1.67], [9.71, 9.63, 4.94], [10.42, 7.28, 7.15], [4.59, 9.53, 2.18], [7.47, 9.23, 2.38]]}}, "density": {"method": "The volume that VASP's r²SCAN+rVV10 gave after the learned potential's quench.", "known_error": "It was 4% from the measured density (root mean square) in 45 oxide glasses and dense films.", "g_per_cm3": 6.24}, "thermal_conductivity": {"method": "Calculated by the harmonic theory of Allen and Feldman, in r²SCAN+rVV10 without spin, by our plane-wave PAW DFT code. That relaxed the cell's atoms again at its volume, to 0.003 eV/Å, and found its force constants by perturbation theory, at 500 eV and Γ. They were interpolated to 4×4×4 wavevectors, with the long-ranged forces of the Born charges. A mode's diffusivity sums its couplings to the others by the heat flux, and we gave that sum's delta function a Gaussian's standard deviation of 1.1 meV, which is four spacings of the lower half of the modes. The modes have Bose–Einstein statistics, and the structure is frozen at every temperature. Anharmonicity, the long free paths of sound waves, any electrons' heat and a film's interfaces are left out.", "known_error": "It usually reads low, and it failed its check on films. For about 55 bulk oxide glasses at room temperature, it gave a median 0.8 of the measured value, and 0.65 to 1.1 for eight in ten. About a quarter of those were measured as diffusivities, which we multiplied by our own heat capacities. For 19 oxide and nitride films the median was 0.8 too, but that range was 0.5 to 1.6, and it predicted the changes between one laboratory's films no better than assuming none. In–Zn and In–Ga–Zn oxides read 0.45 to 0.75, and no oxide of Hf or Zr could be checked. Other temperatures are nearly unchecked, and the cold values can be much lower still, as Si₃N₄'s was at 100 K.", "cautions": ["Some of these results are doubtful; see the notes after them."], "at_300_k_w_per_m_k": 0.803, "along_x_y_and_z_at_300_k_w_per_m_k": [0.781, 0.797, 0.831], "by_temperature_w_per_m_k": {"100 K": 0.458, "150 K": 0.599, "200 K": 0.694, "250 K": 0.758, "300 K": 0.803, "400 K": 0.858, "500 K": 0.887, "600 K": 0.905}, "notes_on_the_results": {"cautions": ["In this cell, some interpolated modes away from Γ are imaginary, and are left out."]}}, "dielectric_response": {"method": "Perturbation theory in r²SCAN+rVV10 by our DFT code, on a shifted 2×2×2 mesh, with the ions' part from the harmonic modes at Γ. One soft mode can dominate that part in a cell.", "known_error": "These weren't themselves checked against measurements. In 356 oxide cells both constants were a median 2% above those of a method in VASP, whose static constant erred by about 25% against measured oxides. That one was 1.6 to 1.8 times too high for five of nine films with much La or Zr, and only 0.4 to 0.6 of the four highest measured constants, those of Nb₂O₅, SrTa₂O₆, LaLuO₃ and a bismuth borate.", "electronic_dielectric_constant": 4.1, "static_dielectric_constant": 15.7, "mean_born_charges_e": {"Ga": 2.95, "In": 3.33, "O": -2.07, "Sn": 4.02, "Zn": 2.21}}, "run_times": ["r²SCAN+rVV10 relaxation, perturbation theory with a field and Allen–Feldman sums in our DFT code (98 atoms): 659 s on 16 vCPUs (AMD EPYC)."]}